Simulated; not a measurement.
{"formula": "Ba2CuTaO6", "space_group": "Fm-3m", "property": "relaxed structure and formation energy", "method": {"name": "r²SCAN", "program": "dft", "known_error": "On oxides and halides in our tests, it missed measured formation enthalpies by 0.07 eV per atom and volumes by 1% on average. Its competing phases and elements may have used one too. Put on one zero, their energies agreed within 0.13 meV per atom in nine of ten, but about one magnetic run in fifty ended in another state."}, "notes": ["A learned potential took the relaxation's first steps, and DFT finished it. No distortion of lower symmetry was looked for, except any that an order of spins or orbitals brings, so the crystal may be unstable against one.", "The values with spin–orbit coupling rest on a further run, with no atom moved and the spins started along c. All the others leave it out.", "The hull is built from a list of measured and predicted phases of these elements, in the same method. Most of those were relaxed by a learned potential and then loosely by DFT, which in a few left the potential's cell as it was.", "In our tests the cohesive energies of 22 transition metals missed by 0.4 eV per atom on average, and a compound carries its elements' errors in proportion.", "The formation energy is relative to bcc Ba, fcc Cu, bcc Ta and O₂ molecules.", "Our list of phases has no other structure of this formula, so none was compared.", "Its gap is called direct or indirect in the zone of the magnetic cell, which is twice as large as the crystal's primitive cell and folds its bands.", "r²SCAN can choose the wrong magnetic order, or give one to a crystal that really has none."], "caution": "Some of these results are doubtful; see the notes after them.", "structure": {"cell": {"a": 8.064}, "sites": [["Ba", "8c", 0.25, 0.25, 0.25], ["Cu", "4a", 0, 0, 0], ["Ta", "4b", 0.5, 0.5, 0.5], ["O", "24e", 0.253, 0, 0]], "relaxed_in": "r²SCAN", "before_relaxation": {"source": "a calculated one from the Alexandria database", "space_group": "Fm-3m", "cell": {"a": 8.177}, "sites": [["Ba", "8c", 0.25, 0.25, 0.25], ["Cu", "4a", 0, 0, 0], ["Ta", "4b", 0.5, 0.5, 0.5], ["O", "24e", 0.2547, 0, 0]]}}, "values": {"formation_energy_eV_per_atom": -2.604, "energy_above_hull_meV_per_atom": 36, "cohesive_energy_eV_per_atom": 5.9, "band_gap_eV": 0.91, "gap_is_direct": false, "least_direct_gap_eV": 1.0, "density_g_per_cm3": 7.79, "volume_Å3_per_atom": 13.11, "magnetic_order": "antiferromagnetic", "kind_of_order_is_decided_in_this_method": true, "net_moment_μB_per_formula_unit": 0.0, "formation_energy_with_spin_orbit_eV_per_atom": -2.603, "band_gap_with_spin_orbit_eV": 0.87, "dimensions_of_bonding": 3, "is_polar": false, "nearest_neighbours_Å": {"Ta–O": 1.99, "Cu–O": 2.04, "Ba–O": 2.85}, "neighbours": {"Ba": "12 O at 2.85 Å [BaO₁₂ cuboctahedron]", "Cu": "6 O at 2.04 Å [CuO₆ octahedron]", "Ta": "6 O at 1.99 Å [TaO₆ octahedron]", "O": "1 Ta at 1.99 Å, 1 Cu at 2.04 Å (Ta–O–Cu 180°) and 4 Ba at 2.85 Å"}, "shortest_distances_of_other_pairs_Å": {"Ba–Cu": 3.49, "Ba–Ta": 3.49}, "lowest_mixture_of_other_formulas": [{"formula": "Ba5Ta4O15", "space_group": "P-3m1", "share_of_atoms": 0.4, "formation_energy_eV_per_atom": -3.315, "structure_is_from": "the Materials Project"}, {"formula": "BaCu2O4", "space_group": "Cmmm", "share_of_atoms": 0.35, "formation_energy_eV_per_atom": -1.446, "structure_is_from": "our own calculations"}, {"formula": "Ba4Ta2O9", "space_group": "P6_3/m", "share_of_atoms": 0.25, "formation_energy_eV_per_atom": -3.232, "structure_is_from": "the Materials Project"}], "energy_above_that_mixture_meV_per_atom": 36}, "notes_on_the_results": {"notes": ["Through its 12 O, Ba shares faces with 6 Ba, 4 Cu and 4 Ta, and corners with 12 Ba. Through its 6 O, Cu shares faces with 8 Ba, and corners with 6 Ta. Through its 6 O, Ta shares faces with 8 Ba, and corners with 6 Cu.", "Without a U, the gap in r²SCAN of a compound with moments on an open d shell can be several times too narrow."]}, "run_times": {"relaxation_and_ground_state": ["The learned potential PET-MAD, first guess at the structure, which DFT may not use (10 atoms): 11 s on 4 vCPUs (Intel Xeon).", "r²SCAN single point, 8 runs: from 6 s (10 atoms, 5×5×5 k-mesh, light settings) to 21 s (20 atoms, 108 k-points, spin-polarised, light settings) on 4 vCPUs (AMD EPYC), summing to 97 s.", "r²SCAN single point (20 atoms, 196 k-points, spin-polarised): 13 s on 16 vCPUs (AMD EPYC).", "r²SCAN relaxation (10 atoms, 5×5×5 k-mesh, spin-polarised, 4 steps): 17 s on 4 vCPUs (AMD EPYC).", "r²SCAN single point with band energies, 4 runs (20 atoms, 196 k-points, spin-polarised): from 15 s (bands at 7 k-points) to 23 s (bands at 69 k-points) on 16 vCPUs (AMD EPYC), summing to 75 s.", "r²SCAN single point with band energies (20 atoms, 49 k-points, bands at 10 k-points, spin-polarised): 26 s on 4 vCPUs (AMD EPYC).", "r²SCAN+SOC single point with band energies (20 atoms, 49 k-points, bands at 10 k-points): 99 s on 16 vCPUs (AMD EPYC).", "Together these used 60 vCPU-minutes."]}}